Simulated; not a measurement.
{"formula": "CuAu3Al2", "space_group": "C2/m", "property": "relaxed structure and formation energy", "method": {"name": "r²SCAN", "program": "our DFT code", "known_error": "On alloys and other crystals with few anions or none in our tests, it missed measured formation enthalpies by 0.05 eV per atom and volumes by 1.5% on average. Its competing phases and elements may have used any of our builds. Put on one zero, their energies agreed within 0.13 meV per atom in nine of ten, but about one magnetic run in fifty ended in another state."}, "notes": ["A learned potential took the relaxation's first steps, and DFT finished it. No distortion of lower symmetry was looked for, except any that an order of spins or orbitals brings, so the crystal may be unstable against one.", "The values with spin–orbit coupling rest on a further run, with no atom moved. All the others leave it out. In our tests on six compounds, our DFT code and VASP differed by 0.01 eV per atom on average in the coupling's effect on the formation energy.", "The hull is built from a list of measured and predicted phases of these elements, in the same method. Most of those were relaxed by a learned potential and then loosely by DFT, which in a few left the potential's cell as it was.", "In our tests the cohesive energies of 22 transition metals missed by 0.4 eV per atom on average, and a compound carries its elements' errors in proportion.", "The states at the Fermi level are averaged over about 0.1 eV.", "A label such as Au1 counts that element's sites, in the structure's order.", "The formation energy is relative to fcc Cu, fcc Au and fcc Al.", "Our list of phases has no other structure of this formula, so none was compared."], "values": {"formation_energy_eV_per_atom": -0.274, "energy_above_hull_meV_per_atom": 43, "cohesive_energy_eV_per_atom": 3.83, "band_gap_eV": 0.0, "states_at_fermi_level_per_eV_per_atom": 0.27, "unenhanced_sommerfeld_coefficient_mJ_per_K2_per_mol_of_atoms": 0.64, "density_g_per_cm3": 12.34, "volume_Å3_per_atom": 15.88, "magnetic_order": "none", "formation_energy_with_spin_orbit_eV_per_atom": -0.292, "band_gap_with_spin_orbit_eV": 0.0, "states_at_fermi_level_with_spin_orbit_per_eV_per_atom": 0.28, "dimensions_of_bonding": 3, "is_polar": false, "nearest_neighbours_Å": {"Au–Al": 2.59, "Cu–Au": 2.6}, "neighbours": {"Cu": "6 Au at 2.60 to 3.00 Å, 1 Cu at 2.68 Å and 3 Al (1 at 2.74 and 2 at 2.81 Å)", "Au1": "2 Cu at 2.60 and 2.64 Å, 4 Al (1 at 2.62, 2 at 2.66 and 1 at 2.71 Å) and 4 Au (1 at 2.92, 2 at 2.95 and 1 at 2.98 Å)", "Au2": "3 Al (1 at 2.59, 1 at 2.63 and 1 at 2.73 Å), 3 Cu (2 at 2.66 and 1 at 3.00 Å) and 4 Au (1 at 2.92, 1 at 3.03 and 2 at 3.04 Å)", "Au3": "5 Al at 2.59 to 2.86 Å, 1 Cu at 2.70 Å and 4 Au (2 at 2.95, 1 at 3.03 and 1 at 3.13 Å)", "Al1": "6 Au at 2.59 to 2.73 Å, 1 Cu at 2.74 Å and 3 Al (2 at 2.90 and 1 at 3.04 Å)", "Al2": "6 Au at 2.59 to 2.86 Å, 2 Cu at 2.81 Å and 2 Al at 2.88 and 3.04 Å"}, "lowest_mixture_of_other_formulas": [{"formula": "Au7Al4", "space_group": "P2_1/m", "share_of_atoms": 0.642, "formation_energy_eV_per_atom": -0.349, "structure_is_from": "our own calculations"}, {"formula": "Cu2AuAl", "space_group": "Pmmn", "share_of_atoms": 0.333, "formation_energy_eV_per_atom": -0.245, "structure_is_by_analogy": true}, {"formula": "AuAl2", "space_group": "Fm-3m", "share_of_atoms": 0.025, "formation_energy_eV_per_atom": -0.483, "structure_is_from": "the Materials Project"}], "energy_above_that_mixture_meV_per_atom": 43}, "structure": {"cell": {"a": 11.956, "b": 4.807, "c": 7.27, "beta": 114.16}, "sites": [["Cu", "4i", 0.12, 0, 0.1201], ["Au", "4i", 0.04, 0, 0.7231], ["Au", "4i", 0.3062, 0, 0.9408], ["Au", "4i", 0.3569, 0, 0.3852], ["Al", "4i", 0.1914, 0, 0.5294], ["Al", "4i", 0.4663, 0, 0.7858]], "relaxed_in": "r²SCAN", "before_relaxation": {"source": "a calculated one from the Alexandria database", "space_group": "C2/m", "cell": {"a": 12.04, "b": 4.868, "c": 7.359, "beta": 113.8}, "sites": [["Cu", "4i", 0.1209, 0, 0.1189], ["Au", "4i", 0.0387, 0, 0.7214], ["Au", "4i", 0.3058, 0, 0.9419], ["Au", "4i", 0.3577, 0, 0.3869], ["Al", "4i", 0.1918, 0, 0.5307], ["Al", "4i", 0.4661, 0, 0.786]]}}, "notes_on_the_results": {"notes": ["No lower state came from starting with parallel or opposed spins."]}, "run_times": {"relaxation_and_ground_state": ["The learned potential PET-MAD, first guess at the structure, which DFT may not use (12 atoms): 38 s on 4 vCPUs (AMD EPYC).", "Our DFT code, r²SCAN single point, 4 runs (12 atoms): from 15 s (50 k-points, spin-polarised) to 18 s (200 k-points, light settings) on 4 vCPUs (AMD EPYC), summing to 66 s.", "Our DFT code, r²SCAN single point, 9 runs: from 9 s (12 atoms, 200 k-points, spin-polarised, light settings) to 39 s (24 atoms, 120 k-points, spin-polarised, light settings) on 16 vCPUs (AMD EPYC), summing to 2.5 min.", "Our DFT code, r²SCAN relaxation, 2 runs (12 atoms): 13 s (200 k-points, 5 steps) and 26 s (525 k-points, 4 steps) on 16 vCPUs (AMD EPYC).", "Our DFT code, r²SCAN single point with band energies (12 atoms, 288 k-points, bands at 314 k-points): 26 s on 16 vCPUs (AMD EPYC).", "Our DFT code, r²SCAN single point with density of states (12 atoms, 100 k-points, 800-point k-mesh for the density of states): 15 s on 16 vCPUs (AMD EPYC).", "Our DFT code, r²SCAN+SOC single point with density of states (12 atoms, 100 k-points, 800-point k-mesh for the density of states): 46 s on 16 vCPUs (AMD EPYC).", "Together these used 81 vCPU-minutes."]}}